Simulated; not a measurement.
{"formula": "AgSbS", "space_group": "Pnma", "property": "lattice thermal conductivity", "of": {"temperature_K": 600}, "method": {"name": "the phonons' Boltzmann equation with three-phonon, four-phonon and isotope scattering, and wave-like tunnelling between branches, on forces from r²SCAN+rVV10", "program": "The DFT code, phono3py 4.13 and FourPhonon 1.3, with our own scripts for the force constants", "known_error": "In our tests near 300 K, some in PBEsol, crystals that were too anharmonic for this method or had imaginary modes came out at 0.3 to 4 times the measured value."}, "notes": ["The crystal is taken as perfectly ordered, and any mixing of its elements on one kind of site, as in a solid solution, would usually lower the conductivity, and greatly if their masses differ widely.", "Wavevectors q are in the reciprocal axes of the conventional cell.", "The values leave out spin–orbit coupling.", "The remaining notes are on the crystal's structure and ground state.", "r²SCAN+rVV10 puts Cu's and Ag's filled d levels too high, so such a compound's gap is typically 0.6 to 1.1 eV too narrow, and can close."], "caution": "Some of these results are doubtful; see the notes after them.", "values": {"conductivity_W_per_m_K": null}, "structure": {"cell": {"a": 12.358, "b": 4.201, "c": 6.147}, "sites": [["Ag", "4c", 0.1783, 0.25, 0.0322], ["Sb", "4c", 0.0155, 0.25, 0.3434], ["S", "4c", 0.3328, 0.25, 0.3035]], "relaxed_in": "r²SCAN+rVV10", "starting_structure": "a calculated one from the Alexandria database"}, "ground_state": {"method": "r²SCAN+rVV10", "program": "dft", "energy_above_hull_meV_per_atom": 72, "magnetic_order": "none"}, "notes_on_the_results": {"notes": ["The conductivity isn't settled, since in displacements as large as thermal motion's at 600 K the cubic forces are 33.4% of the harmonic ones, and we trust force constants of the lattice at rest only up to 30%. The fitted force constants give no imaginary phonon.", "Its phonons' widths are on average 19.9% of their frequencies, counting none as over 100%, where we trust this perturbation theory only up to 8%. Without four-phonon scattering, whose calculated rates are unsure once they are so high, the mean width would be 8.9%. The solution itself came to 0.36 W/(m K), as a mean over directions. That and the figures below may be far off, and count as no values. In our tests, crystals that were too anharmonic mostly came out at 0.4 to 0.9 times their measured conductivities, but CuI at 4 times. The force constants were fitted to the forces in 118 randomly displaced supercells, without the long-range forces of Born charges, for which the crystal's gap in r²SCAN+rVV10 is too narrow.", "By direction, the solution came to 0.31 W/(m K) along a, 0.48 along b and 0.29 along c.", "The heat capacity is 1.54 MJ/(m³ K). In displacements as large as classical thermal motion's, the cubic forces are 33% of the harmonic ones. The strongest bonds set that figure, which says little of a loosely held atom. Over all the modes, most of which carry little heat, the phonons' widths are on average 19.9% of their frequencies, and would be 8.9% without four-phonon scattering. Four-phonon collisions make 51% of the scattering of those that carry the heat.", "Half of the heat is carried by phonons below 31 cm⁻¹, and nine tenths below 106, in a spectrum that reaches 349 and whose widest gap runs from 252 to 322. Half is carried by free paths of over 1.4 nm, in modes that hold 2.6% of the heat capacity. Half is carried by phonons that are faster than 1.3 km/s, and half by those that live longer than 1.1 ps. These medians follow whichever modes still carry the heat, so more scattering can raise them.", "By frequency, in steps of 25 cm⁻¹ from zero, the shares of the heat are 36, 37, 12, 4, 3, 0, 1, 1 and 2%, with 4% above 225. By branch, counted from the lowest at each wavevector, the first 6 carry 10, 10, 10, 10, 8 and 5%, and the other 30 together 45%.", "These are the 8 modes with the largest shares of the heat on this mesh of 675 wavevectors, each with its number of equivalent wavevectors, its frequency, speed and lifetime, and their joint share: branch 4 at q = (1/5, 0, 0), ×2, 19 cm⁻¹, 3.2 km/s, 7.7 ps, 3.4%; branch 3 at q = (1/5, 0, 0), ×2, 10 cm⁻¹, 1.8 km/s, 19 ps, 2.6%; branch 2 at q = (0, 1/15, 0), ×2, 8 cm⁻¹, 1.5 km/s, 21 ps, 2.0%; branch 5 at q = (0, 0, 1/9), ×2, 21 cm⁻¹, 3.3 km/s, 3.2 ps, 1.7%; branch 4 at q = (0, 1/15, 0), ×2, 19 cm⁻¹, 3.5 km/s, 3.1 ps, 1.6%; branch 3 at q = (0, 0, 1/9), ×2, 11 cm⁻¹, 1.8 km/s, 9.6 ps, 1.5%; branch 1 at q = (1/5, 1/15, 1/9), ×8, 10 cm⁻¹, 1.1 km/s, 7.8 ps, 1.2%; branch 1 at q = (0, 1/15, 1/9), ×4, 11 cm⁻¹, 1.2 km/s, 9.7 ps, 1.2%. The modes nearest Γ also stand for the longer waves that the mesh misses, so their shares, and those of the lowest frequencies, depend on the mesh. The four-phonon rates are sampled at random, so the lifetime and share of a mode that is scattered mostly that way can be far off.", "It would be 77% higher without four-phonon scattering, the same with one isotope of each element, and 2% lower by relaxation times, which treat every collision as resisting the flow. Tunnelling between modes gives 55% of it, or 0.20 W/(m K), which is left out of the shares of the heat above. Our own correction for the longest sound waves, which phono3py's mesh samples poorly, gives 4% of the conductivity. In grains of 100 nm, whose walls scatter every phonon, it is 0.35 W/(m K), or 97% as much. Of the heat in those grains, tunnelling aside, half is carried below 33 cm⁻¹ and nine tenths below 110, and the lowest three branches carry 29%. With the bulk crystal's tunnelling, the conductivity within such a grain is 0.30 W/(m K) along a, 0.48 along b and 0.29 along c. Tunnelling isn't calculated again for the mean values without four-phonon scattering, with one isotope of each element and in grains, but is held at 0.20 W/(m K).", "By the fitted force constants, the lowest optical mode at Γ is 10 cm⁻¹, moving the atoms mostly along b, with 71% of its kinetic energy on Ag, 14% on S and 14% on Sb; and the lowest mode of the waves that double the cell, at q = (1/2, 0, 0), is 8 cm⁻¹, moving the atoms mostly along b, with 54% of its kinetic energy on Ag, 32% on Sb and 13% on S. Under 40 cm⁻¹ the fit can be off by tens of cm⁻¹, and can hide a weak instability.", "At 600 K its phonons are strongly damped. Heat then also shifts their frequencies, which is left out, and can change the value by a third or more.", "In its harmonic spectrum, by frozen waves, a mode at Γ or on the zone's boundary is too soft, beside the calculation's noise, to be sure of its frequency or that it's real."]}, "run_times": {"this_property": ["Drawing of randomly displaced supercells: 2 s on 4 vCPUs (AMD EPYC).", "r²SCAN+rVV10 single point, 122 runs: from 14 s (36 atoms, 16 k-points) to 1.7 min (60 atoms, 36 k-points) on 16 vCPUs (AMD EPYC), summing to 76 min.", "phono3py and FourPhonon, phonon Boltzmann transport with three-phonon scattering and randomly sampled four-phonon processes, after a fit of force constants to given forces (12 atoms, 675 three-phonon q-points): 2.9 min on 16 vCPUs (AMD EPYC).", "Together these used 21 vCPU-hours."]}}